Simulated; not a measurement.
{"formula": "NbFeB", "space_group": "P-62m", "property": "surface energy and work function", "of": {"face": "(1 0 -1 0)", "terminations": ["Fe, with NbFeB at 1.27 Å beneath it as cut", "B, with Nb at 0.41 Å beneath it as cut"]}, "method": {"name": "r²SCAN on a slab", "program": "dft", "known_error": "In our r²SCAN tests on four faces of Fe and Ni, work functions were 0.25 to 1.0 eV too low, and Fe's mean surface energy matched measurement; other magnets' are untested."}, "notes": ["Those differ slightly, which adds to the error of any difference between the runs, and can by itself fail a check.", "The slab was started in the crystal's magnetic order, and no other was tried at the face.", "The surface stress is rough: in our test on one face of a metal, it went from 0.8 to 1.9 N/m with the mesh and the thickness.", "The moments are sizes, for each element's outermost atoms, however deep those lie. Each is within a sphere whose radius is about 0.4 of its atom's shortest bond, so a change in that bond at the face changes the value by that alone.", "The cut breaks 31.4 Nb–Fe (2.62 to 2.67 Å), 15.7 Fe–B (2.32 to 2.33 Å), 15.7 Nb–B (2.41 to 2.46 Å) and 10.5 Nb–Nb (3.16 to 3.17 Å) bonds per nm², for the two new faces together.", "The slab's two sides differ, so its energy and stress are their means, and any pair of numbers is in the order of the terminations.", "The slab is bare and stoichiometric. A learned potential (PET-OMat) chose its cut and starting positions, from which r²SCAN relaxed it, with its middle held. A reconstruction may have been missed, and no other thickness was tried.", "The remaining notes are on the crystal's structure and ground state.", "A real form can lie above another if it is made at high pressure or temperature. DFT can also misrank two forms, as r²SCAN puts rutile above anatase, and hcp Co above bcc.", "r²SCAN puts the magnetic metals Cr, Fe and Co too low in energy beside many of their compounds, so one that has been made can seem unstable, most of all where that element is among its competing phases.", "r²SCAN can give a metal moments that are too large, or that the real one lacks, and can choose the wrong order."], "caution": "The crystal's structure or ground state is in some doubt; see the notes after the results.", "values": {"mean_surface_energy_J_per_m2": 3.43, "work_function_eV": [4.09, 4.02], "mean_tensile_surface_stress_averaged_over_directions_N_per_m": 2.7, "outer_atoms_move_out_from_slab_middle_A": [{"Fe": -0.01}, {"B": -0.32}], "moment_within_spheres_of_topmost_atoms_μB": [{"Fe": 2.64}, {"Fe": 1.65}], "their_moment_within_spheres_in_the_crystal_μB": [{"Fe": 1.54}, {"Fe": 1.82}]}, "structure": {"cell": {"a": 6.036, "c": 3.172}, "sites": [["Nb", "3f", 0.4094, 0, 0], ["Fe", "3g", 0.7569, 0, 0.5], ["B", "1a", 0, 0, 0], ["B", "2d", "1/3", "2/3", 0.5]], "relaxed_in": "r²SCAN", "starting_structure": "a calculated one from the Materials Project", "slab": {"atoms": 18, "thickness_A": 10.5, "surface_cell": {"a": 3.17, "b": 6.03, "gamma": 90.0}}}, "ground_state": {"method": "r²SCAN", "program": "dft", "energy_above_hull_meV_per_atom": 62, "magnetic_order": "ferrimagnetic"}, "notes_on_the_results": {"notes": ["Another cut of this face gives 3.38 J/m², as the mean of its two sides.", "The remaining notes are on the crystal's structure and ground state.", "Another structure of this formula, one built by analogy in space group Cmcm, lies 9 meV per atom below the crystal.", "A non-collinear magnetic order, of which none was calculated, is likely to be lower.", "In its magnetic order, a distortion shifts atoms by up to 0.01 Å, which is averaged out in the structure that is given."]}, "run_times": {"this_property": ["The learned potential PET-OMat, first guess at the structure, which DFT may not use (9 atoms): 9 s on 4 vCPUs (AMD EPYC).", "The learned potential PET-OMat, screening and relaxations of candidate slabs, 3 runs (at most 96 atoms): from 22 s (1 face) to 2.6 min (10 faces) on 16 vCPUs, summing to 3.7 min.", "r²SCAN relaxation in a fixed cell, 4 runs (spin-polarised, cell with vacuum): from 69 s (18 atoms, 72 k-points, 5 steps) to 2.1 min (45 atoms, 36 k-points, 6 steps) on 16 vCPUs (AMD EPYC), summing to 6.3 min.", "r²SCAN single point (45 atoms, 64 k-points, spin-polarised, cell with vacuum): 8 s on one H100 GPU.", "r²SCAN single point, 2 runs (spin-polarised): 44 s (9 atoms, 1,701 k-points) and 2.0 min (36 atoms, 81 k-points, cell with vacuum) on 16 vCPUs (AMD EPYC).", "r²SCAN single point, 2 runs (9 atoms, spin-polarised): 13 min (2,106 k-points) and 18 min (1,920 k-points) on 4 vCPUs (Intel Xeon).", "r²SCAN single point, 2 runs (18 atoms, 162 k-points, spin-polarised, cell with vacuum): 2.7 min each on 16 vCPUs (AMD EPYC).", "Together these used 6.9 vCPU-hours and 8 s of an H100.", "These runs were for 4 cuts of its faces together."]}}